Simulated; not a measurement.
{"formula": "YCr2SiC", "space_group": "Cmcm", "property": "plasma frequency and Fermi velocity", "method": {"name": "r²SCAN", "program": "The DFT code and BoltzTraP2 26.3.1", "known_error": "In our tests on 28 metals, its plasma frequencies missed the measured ones by 13% in the median and were mostly too high, most of all in the magnets Fe and FeSn, at 1.7 and 2.6 times the measured."}, "notes": ["BoltzTraP2 interpolated the bands from 840 irreducible k-points. The sums over the Fermi surface are at 300 K, without spin–orbit coupling. The plasma frequency is Drude's, unscreened. All electrons are taken to have one mean free path λ, which isn't calculated. Correlations that make electrons heavier are left out.", "These are the figures of the magnetic order that is given, and can change much with that order.", "The remaining notes are on the crystal's structure and ground state.", "r²SCAN puts the magnetic metals Cr, Fe and Co too low in energy beside many of their compounds, so one that has been made can seem unstable, most of all where that element is among its competing phases.", "r²SCAN can give a metal moments that are too large, or that the real one lacks, and can choose the wrong order."], "structure": {"cell": {"a": 3.842, "b": 10.769, "c": 7.176}, "sites": [["Y", "4c", 0, 0.4602, 0.25], ["Cr", "8f", 0, 0.1687, 0.0642], ["Si", "4c", 0, 0.7369, 0.25], ["C", "4a", 0, 0, 0]], "relaxed_in": "r²SCAN", "starting_structure": "a calculated one, made by putting other elements into a structure from the Materials Project or the Crystallography Open Database and relaxing it with the learned potential PET-OMat"}, "values": {"plasma_frequency_eV": 2.08, "rms_fermi_velocity_1e5_m_per_s": 2.47, "resistivity_times_mean_free_path_1e-16_ohm_m2": 29.8, "lowest_plasma_frequency_eV": 2.01, "highest_plasma_frequency_eV": 2.13, "resistivity_times_mean_free_path_along_best_axis_1e-16_ohm_m2": 27.3, "resistivity_times_mean_free_path_along_worst_axis_1e-16_ohm_m2": 31.9}, "ground_state": {"method": "r²SCAN", "program": "dft", "energy_above_hull_meV_per_atom": 1, "magnetic_order": "antiferromagnetic"}, "notes_on_the_results": {"notes": ["The plasma frequency is 2.13 eV along b, 2.10 along c and 2.01 along a, with a root mean square of 2.08. On their own k-mesh, these sums have 0.40 states per eV and atom at the Fermi level.", "The resistivity times λ is 27.3 × 10⁻¹⁶ Ω m² along c, 30.7 along b and 31.9 along a, with a harmonic mean of 29.8."]}, "run_times": {"this_property": ["r²SCAN single point with band energies, 8 runs (20 atoms, 300 k-points, spin-polarised): from 45 s (bands at 60 k-points) to 77 s (bands at 420 k-points) on 16 vCPUs (AMD EPYC), summing to 8.5 min.", "BoltzTraP2, band interpolation and Boltzmann transport, 4 runs (20 atoms, 16 bands): from 3 s (60 irreducible k-points) to 7 s (840 irreducible k-points) on 4 vCPUs (AMD EPYC), summing to 17 s.", "Together these used 2.3 vCPU-hours."]}}